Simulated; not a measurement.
{"formula": "Fe6OF11", "space_group": "P1", "property": "effective masses", "method": {"name": "r²SCAN+U without spin–orbit coupling or phonons, as the bare bands' conductivity masses, averaged over each edge's carriers at 300 K", "program": "The DFT code and BoltzTraP2 26.3.1"}, "notes": ["A carrier's mass is the harmonic mean over directions.", "The distance to the next band is the least at one k-point, among the states within 0.1 eV of the edge.", "A density-of-states mass is that of one band with both spins which would hold as many carriers.", "The moments are held in their order, which a real crystal may have lost at 300 K. Another order, even of nearly the same energy, can halve or double a heavy mass.", "Values are capped at 50 mₑ. A heavier mass is only rough, and the interpolation's noise can make it far too light.", "The calculated cell is nearly 3 copies of a smaller one. That folds the bands, so the next band can be the same one, brought from another wavevector.", "These masses can depend strongly on the U, and with the same U two codes differed by a quarter in one of our tests. Real carriers in such a crystal may hop as small polarons, which are left out.", "The remaining notes are on the crystal's structure and ground state.", "In our tests on five chlorides and bromides, the gap in r²SCAN with a U was up to 1.5 eV too narrow. We have tested no fluoride, whose gap may be several eV too narrow.", "r²SCAN+U can choose the wrong magnetic order, or give one to a crystal that really has none."], "caution": "Some of these results are doubtful; see the notes after them.", "structure": {"cell": {"a": 4.712, "b": 5.72, "c": 8.026, "alpha": 88.95, "beta": 89.67, "gamma": 89.43}, "sites": [["Fe", "1a", 0, 0, 0], ["Fe", "1a", 0.0052, 0.3119, 0.6856], ["Fe", "1a", 0.0273, 0.6422, 0.3323], ["Fe", "1a", 0.5164, 0.1481, 0.3422], ["Fe", "1a", 0.5247, 0.8058, 0.6715], ["Fe", "1a", 0.5325, 0.4645, -0.0001], ["O", "1a", 0.8201, 0.2588, 0.9159], ["F", "1a", 0.2117, 0.3413, 0.4432], ["F", "1a", 0.221, 0.6928, 0.0918], ["F", "1a", 0.2261, 0.9948, 0.7866], ["F", "1a", 0.3059, 0.1727, 0.1116], ["F", "1a", 0.3215, 0.8415, 0.4358], ["F", "1a", 0.325, 0.5063, 0.7673], ["F", "1a", 0.7086, 0.4546, 0.2454], ["F", "1a", 0.7248, 0.1053, 0.5706], ["F", "1a", 0.7358, 0.7721, 0.9057], ["F", "1a", 0.8212, 0.9522, 0.227], ["F", "1a", 0.826, 0.6126, 0.5691]], "relaxed_in": "r²SCAN+U (U = 2.5 eV on Fe)", "starting_structure": "a calculated one from the Alexandria database"}, "values": {"electron_mass_mₑ": "over 50", "electron_masses_by_direction_mₑ": {"at 10° from a": "over 50", "at 11° from the normal to the ac plane": "over 50", "at 2° from the normal to the ab plane": "over 50"}, "electron_density_of_states_mass_mₑ": 21, "effective_density_of_conduction_states_at_300_K_per_cm3": 2.4e+21, "distance_to_the_next_conduction_band_of_its_spin_eV": 0.08, "distance_to_the_conduction_bottom_of_the_other_spin_eV": 1.68, "hole_mass_mₑ": "over 50", "hole_masses_by_direction_mₑ": {"at 14° from a": "over 50", "at 14° from the normal to the ab plane": "over 50", "at 2° from b": "over 50"}, "hole_density_of_states_mass_mₑ": 25, "effective_density_of_valence_states_at_300_K_per_cm3": 3.2e+21, "distance_to_the_next_valence_band_of_its_spin_eV": 0.2, "distance_to_the_valence_top_of_the_other_spin_eV": 0.02}, "ground_state": {"method": "r²SCAN+U", "program": "dft", "energy_above_hull_meV_per_atom": 23, "magnetic_order": "ferrimagnetic"}, "notes_on_the_results": {"notes": ["Electrons: 140 mₑ at 10° from a, 560 at 11° from the normal to the ac plane and 3600 at 2° from the normal to the ab plane, with a harmonic mean of 320. Their density-of-states mass, that of one band with both spins which would hold as many carriers as all their valleys do, is 21.1 mₑ. At the edge's own wavevector, the next band of its spin lies 0.11 eV higher. Among the states within 0.1 eV of the edge, that vertical distance falls to about 0.08 eV. The other spin's edge lies about 1.68 eV higher.", "Holes: 120 mₑ at 14° from a, 230 at 14° from the normal to the ab plane and 1500 at 2° from b, with a harmonic mean of 230. Their density-of-states mass, that of one band with both spins which would hold as many carriers as all their valleys do, is 25.2 mₑ. At the edge's own wavevector, the next band of its spin lies 0.21 eV lower. Among the states within 0.1 eV of the edge, that vertical distance falls to about 0.20 eV. The other spin's edge lies about 0.02 eV lower."], "on_the_method": {"known_error": "We have no test on magnets or on bands as narrow as its electrons' and holes', whose masses depend strongly on the functional and the U, and whose real carriers often hop as small polarons."}}, "run_times": {"this_property": ["r²SCAN+U single point with band energies, 4 runs (18 atoms, 196 k-points, spin-polarised): from 43 s (bands at 24 k-points) to 1.7 min (bands at 320 k-points) on 16 vCPUs (AMD EPYC), summing to 5.2 min.", "BoltzTraP2, band interpolation and Boltzmann transport (18 atoms, 8 bands, 122 irreducible k-points): 6 s on 4 vCPUs (AMD EPYC).", "Together these used 84 vCPU-minutes."]}}